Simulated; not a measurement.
{"formula": "CsRb2FeCl5", "space_group": "I4/mcm", "property": "band gap", "method": {"name": "HSE06, without phonons or spin–orbit coupling", "program": "dft", "known_error": "In our tests on 44 magnetic insulators of 3d metals, HSE06 missed the measured gap, mostly an edge of absorption, by 0.7 eV on average, and was usually too wide."}, "notes": ["Excitations within a partly filled d shell can absorb light far below this gap.", "Coordinates of k are in the reciprocal axes of the conventional cell.", "The remaining notes are on the crystal's structure and ground state.", "r²SCAN+U+rVV10 can choose the wrong magnetic order, or give one to a crystal that really has none."], "caution": "The crystal's structure or ground state is in some doubt; see the notes after the results.", "values": {"band_gap_eV": 3.69, "gap_type": "direct", "valence_top_at": "zone-boundary point k = (0.5, 0.5, 0)", "conduction_bottom_at": "zone-boundary point k = (0.5, 0.5, 0)", "least_direct_gap_eV": 3.69, "sizes_of_the_largest_moments_within_atomic_spheres_μB": {"Fe": 3.49}}, "structure": {"cell": {"a": 8.741, "c": 14.468}, "sites": [["Cs", "4a", 0, 0, 0.25], ["Rb", "8h", 0.1611, 0.6611, 0], ["Fe", "4b", 0, 0.5, 0.25], ["Cl", "4c", 0, 0, 0], ["Cl", "16l", 0.1445, 0.6445, 0.3512]], "relaxed_in": "r²SCAN+U+rVV10 (U = 2.5 eV on Fe)", "starting_structure": "a calculated one from the Alexandria database"}, "ground_state": {"method": "r²SCAN+U+rVV10", "program": "dft", "energy_above_hull_meV_per_atom": 6, "band_gap_eV": 2.97, "magnetic_order": "antiferromagnetic", "kind_of_order_is_decided_in_this_method": false}, "notes_on_the_results": {"notes": ["The conduction bands are as low at the zone-boundary point k = (0, 0, 1), to within 0.01 eV.", "The remaining notes are on the crystal's structure and ground state.", "The magnetic order is undecided, since the lowest states are too close to rank with confidence.", "The gap depends on the order: in r²SCAN+U+rVV10 and on the same k-points, another state, with a net moment of 4.0 μB per formula unit, has a gap that is 0.08 eV narrower."]}, "run_times": {"this_property": ["HSE06 single point with band energies (18 atoms, 16 k-points, bands at 2 k-points, spin-polarised): 1.7 min on 16 vCPUs (Intel Xeon)."]}}